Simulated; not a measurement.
{"formula": "Cr4SnSe8", "space_group": "R-3m", "property": "altermagnetism and spin splitting", "method": {"name": "r²SCAN", "program": "dft", "known_error": "Its classing of a given order agreed with a second analysis for all 137 antiferromagnets in our tests, so it is as sure as the calculated order and structure."}, "notes": ["These values belong to the calculated collinear order, which may well not be the real one, and another order would have others.", "The values leave out spin–orbit coupling.", "The remaining notes are on the crystal's structure and ground state.", "Without a U, r²SCAN can turn an insulating sulfide or selenide with moments into a metal, as r²SCAN did GaV₄S₈ in our tests, though most such metals had no gap in HSE06 either.", "r²SCAN can give a metal moments that are too large, or that the real one lacks, and can choose the wrong order."], "caution": "The crystal's structure or ground state is in some doubt; see the notes after the results.", "values": {"is_altermagnet": false, "largest_spin_moment_within_a_sphere_μB": 3.1}, "structure": {"cell": {"a": 7.252, "c": 19.818}, "sites": [["Cr", "3a", 0, 0, 0], ["Cr", "9e", 0.5, 0, 0], ["Sn", "3b", 0, 0, 0.5], ["Se", "6c", 0, 0, 0.2606], ["Se", "18h", 0.166, 0.834, 0.5949]], "relaxed_in": "r²SCAN", "starting_structure": "a calculated one from the Alexandria database"}, "ground_state": {"method": "r²SCAN", "program": "dft", "energy_above_hull_meV_per_atom": 63, "magnetic_order": "antiferromagnetic", "kind_of_order_is_decided_in_this_method": false}, "notes_on_the_results": {"notes": ["In the calculated order, spins are parallel out to 6.28 Å, and opposed in all of the Cr1–Cr2 pairs at 6.93 Å and in all of the Cr2–Cr2 pairs at 6.93 Å. An element's sites are numbered as they come in the structure. The real crystal's pattern can be another.", "It isn't an altermagnet, since a translation takes one spin's atoms to the other's, which makes the two spins' bands the same at every k-point. None of the orders that were searched is one.", "The remaining notes are on the crystal's structure and ground state.", "The magnetic order is undecided, since the lowest states are too close to rank with confidence."]}}